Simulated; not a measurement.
{"formula": "Li2Mn(HPO4)(PO4)", "space_group": "P2_1", "property": "relaxed structure and formation energy", "method": {"name": "r²SCAN+U (U = 1.7 eV on Mn)", "program": "dft", "known_error": "On oxides and halides with a U in our tests, it missed measured formation enthalpies by 0.03 eV per atom and volumes by 1% on average. Its competing phases and elements may have used any of our builds. Put on one zero, their energies agreed within 0.13 meV per atom in nine of ten, but about one magnetic run in fifty ended in another state."}, "notes": ["A learned potential took the relaxation's first steps, and DFT finished it. No distortion of lower symmetry was looked for, except any that an order of spins or orbitals brings, so the crystal may be unstable against one.", "The hull is built from a list of measured and predicted phases of these elements, in the same method. Most of those were relaxed by a learned potential and then loosely by DFT, which in a few left the potential's cell as it was.", "The energies of the metals with a U, and of O₂, F₂ and Cl₂, each have a shift that is fitted to measured formation enthalpies.", "A label such as Li1 counts that element's sites, in the structure's order.", "The formation energy is relative to bcc Li, Mn's fitted energy, H₂ molecules, black P (measured enthalpies usually start from red P or else from white P, which lies higher) and O₂'s fitted energy.", "Our list of phases has no other structure of this formula, so none was compared.", "The relaxed crystal is itself among the listed phases, one from the Materials Project.", "Its gap is called direct or indirect in the zone of the magnetic cell, which is twice as large as the crystal's primitive cell and folds its bands.", "In our tests on oxides, the gap in r²SCAN with a U missed measured ones by 0.5 eV on average, and was about as often too wide as too narrow.", "r²SCAN+U can choose the wrong magnetic order, or give one to a crystal that really has none."], "caution": "Some of these results are doubtful; see the notes after them.", "values": {"formation_energy_eV_per_atom": -2.344, "energy_above_hull_meV_per_atom": 6, "band_gap_eV": 1.82, "gap_is_direct": false, "least_direct_gap_eV": 1.84, "density_g_per_cm3": 3.04, "volume_Å3_per_atom": 10.12, "magnetic_order": "antiferromagnetic", "kind_of_order_is_decided_in_this_method": true, "net_moment_μB_per_formula_unit": 0.0, "dimensions_of_bonding": 3, "is_polar": true, "nearest_neighbours_Å": {"H–O": 1.06, "P–O": 1.51, "Mn–O": 1.9, "Li–O": 1.96}, "neighbours": {"Li1": "5 O (4 at 1.96 to 2.01 and 1 at 2.34 Å)", "Li2": "5 O at 1.99 to 2.26 Å", "Mn": "6 O at 1.90 to 2.25 Å [MnO₆ octahedron, uneven bonds, angles 81 to 100°]", "H": "2 O at 1.06 and 1.38 Å (176° apart)", "P1 and P2": "4 O at 1.51 to 1.57 Å", "O1": "1 H at 1.38 Å, 1 P at 1.53 Å and 2 Li at 1.96 and 2.26 Å", "O2, O3, O6 and O7": "1 P at 1.54 to 1.56 Å, 1 Mn at 1.90 to 1.97 Å and 1 Li at 1.99 to 2.01 Å", "O4 and O5": "1 P at 1.51 to 1.52 Å, 1 Li at 1.98 to 2.00 Å and 1 Mn at 2.20 to 2.25 Å", "O8": "1 H at 1.06 Å, 1 P at 1.57 Å and 2 Li at 2.03 and 2.34 Å"}, "shortest_distances_of_other_pairs_Å": {"Li–Mn": 3.02, "Li–Li": 3.22}, "lowest_mixture_of_other_formulas": [{"formula": "LiMnP2O7", "space_group": "P2_1", "share_of_atoms": 0.393, "formation_energy_eV_per_atom": -2.442, "structure_is_from": "the Materials Project"}, {"formula": "MnPO4·H2O", "space_group": "C2/c", "share_of_atoms": 0.321, "formation_energy_eV_per_atom": -1.959}, {"formula": "Li3PO4", "space_group": "Pmn2_1", "share_of_atoms": 0.286, "formation_energy_eV_per_atom": -2.662, "structure_is_from": "the Materials Project"}], "energy_above_that_mixture_meV_per_atom": 6}, "structure": {"cell": {"a": 4.726, "b": 8.229, "c": 7.528, "beta": 104.47}, "sites": [["Li", "2a", 0.1358, 0, 0.0988], ["Li", "2a", 0.3517, 0.7229, 0.4037], ["Mn", "2a", 0.2469, 0.3613, 0.2533], ["H", "2a", 0.2753, 0.3516, 0.7616], ["P", "2a", 0.1237, 0.0027, 0.4884], ["P", "2a", 0.3802, 0.7183, 0.0059], ["O", "2a", -0.0021, 0.4129, 0.6933], ["O", "2a", 0.1103, 0.5236, 0.4], ["O", "2a", 0.139, 0.8354, 0.9054], ["O", "2a", 0.2417, 0.1678, 0.4542], ["O", "2a", 0.262, 0.5562, 0.0465], ["O", "2a", 0.3671, 0.8888, 0.5976], ["O", "2a", 0.383, 0.1991, 0.1011], ["O", "2a", 0.4929, 0.3071, 0.8066]], "relaxed_in": "r²SCAN+U (U = 1.7 eV on Mn)", "before_relaxation": {"source": "a calculated one from the Materials Project", "space_group": "P2_1", "cell": {"a": 4.772, "b": 8.326, "c": 7.618, "beta": 104.42}, "sites": [["Li", "2a", 0.1373, 0, 0.098], ["Li", "2a", 0.3518, 0.7293, 0.4064], ["Mn", "2a", 0.2496, 0.3662, 0.2538], ["H", "2a", 0.2835, 0.3554, 0.7628], ["P", "2a", 0.1208, 0.0122, 0.4873], ["P", "2a", 0.377, 0.717, 0.0054], ["O", "2a", 0.0085, 0.4243, 0.6929], ["O", "2a", 0.1044, 0.5335, 0.3958], ["O", "2a", 0.1344, 0.8324, 0.9068], ["O", "2a", 0.2389, 0.1767, 0.4525], ["O", "2a", 0.2634, 0.5551, 0.0487], ["O", "2a", 0.3664, 0.8988, 0.5923], ["O", "2a", 0.3905, 0.1986, 0.1035], ["O", "2a", 0.497, 0.3061, 0.8076]]}}, "notes_on_the_results": {"notes": ["Through its 5 O, each Li shares edges with 1 Li, 1 Mn and 1 P, and corners with 1 Mn and 3 P. Through its 6 O, Mn shares edges with 2 Li, and corners with 2 Li and 6 P. Through its 4 O, each P shares an edge with 1 Li, and corners with 3 Li and 3 Mn.", "Occupations of the d shells' natural orbitals, out of 1 for each spin, with U = 1.7 eV on Mn: Mn, majority 1.00 × 2, 0.99, 0.98, 0.42 and minority 0.23, 0.13, 0.09, 0.06, 0.05.", "The electrons with a U may settle in several states, and this is the lowest that a search found in this cell."]}, "run_times": {"relaxation_and_ground_state": ["The learned potential PET-OMat, first guess at the structure, which DFT may not use (28 atoms): 10 s on 4 vCPUs (Intel Xeon).", "r²SCAN+U single point, 20 runs (spin-polarised): from 6 s (28 atoms, 45 k-points) to 68 s (56 atoms, 72 k-points) on 16 vCPUs, summing to 6.6 min.", "r²SCAN+U search for the lowest filling of the orbitals, 2 runs (spin-polarised, light settings): 32 s (28 atoms, 12 k-points) and 76 s (56 atoms, 6 k-points) on 4 vCPUs (Intel Xeon).", "r²SCAN+U relaxation (28 atoms, 45 k-points, spin-polarised, 11 steps): 38 s on 16 vCPUs (Intel Xeon).", "r²SCAN+U single point with band energies, 2 runs (56 atoms, 72 k-points, spin-polarised): 35 s (bands at 14 k-points) and 2.1 min (bands at 87 k-points) on 16 vCPUs (AMD EPYC).", "Together these used 2.8 vCPU-hours."]}}